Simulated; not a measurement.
{"formula": "SmFeO3", "space_group": "Pnma", "property": "relaxed structure and ground state", "method": {"name": "LDA", "program": "our DFT code", "in_general": "The crystal is relaxed with density functional theory in our DFT code, a plane-wave PAW code, using LDA, the local density approximation, with spin. DFT starts from a learned potential's guess (PET-MAD or PET-OMat) where that lies near the starting structure, and from the starting structure too where the guess goes far. A few collinear magnetic orders are tried wherever a moment survives, and the relaxation keeps the starting symmetry unless such an order lowers it. All this is at 0 K, for perfectly ordered crystals, without zero-point energy, spin–orbit coupling, a Hubbard U or long-range dispersion forces.", "caveats": ["Holding 4f in the core can leave false steps in formation energy against La and Lu, which keep it in the valence. We haven't measured them in LDA. A frozen 4f shell overstates the lanthanides' contraction. In our r²SCAN tests against measured cells, insulators' volumes were typically 2% too large with Pr or Nd and 1 to 2% too small with Dy to Tm, against 0.5% too large with Y, La or Lu.", "The ground state's runs didn't search the filling of the open d or f shell, so a state of lower energy, perhaps with a gap, may have been missed.", "Its PAW files were made for PBE, and in tests two programs' LDA formation energies typically differed by 0.01 eV per atom, and by 0.02 in oxides.", "Our PAW files hold the 4f electrons of Sm in the core, as those of a trivalent ion, so its 4f moments and levels are left out unless a method treats that shell by name."]}, "notes": ["Sm is calculated as trivalent, with its 4f electrons held in the core, so their moment and levels are left out. Its PAW file is pslibrary's, regenerated by Quantum ESPRESSO 7.5's atomic code with an added f projector that was set by agreement with VASP.", "Holding 4f in the core can leave false steps in formation energy against La and Lu, which keep it in the valence. We haven't measured them in LDA. A frozen 4f shell overstates the lanthanides' contraction. In our r²SCAN tests against measured cells, insulators' volumes were typically 2% too large with Pr or Nd and 1 to 2% too small with Dy to Tm, against 0.5% too large with Y, La or Lu."], "structure": {"cell": {"a": 5.38, "b": 7.414, "c": 5.202}, "sites": [["Sm", "4c", 0.0563, 0.25, 0.5133], ["Fe", "4a", 0, 0, 0], ["O", "4c", 0.4881, 0.25, 0.4243], ["O", "8d", 0.2096, 0.5402, 0.2927]], "relaxed_in": "LDA", "starting_structure": "a measured one from the Crystallography Open Database", "before_relaxation": {"space_group": "Pnma", "cell": {"a": 5.592, "b": 7.706, "c": 5.398}, "sites": [["Sm", "4c", 0.0555, 0.25, 0.5147], ["Fe", "4a", 0, 0, 0], ["O", "4c", 0.474, 0.25, 0.408], ["O", "8d", 0.199, 0.545, 0.303]]}}, "values": {"volume_Å3_per_atom": 10.38, "density_g_per_cm3": 8.14, "formation_energy_eV_per_atom": -2.678, "band_gap_eV": 0.0, "magnetic_order_without_4f_moments": "ferromagnetic", "net_spin_moment_without_4f_moments_μB_per_formula_unit": 2.42, "largest_atomic_spin_moment_without_4f_moments_μB": 1.97}, "measured": ["Measured at an unlisted temperature: a = 5.592 Å, b = 7.706 Å and c = 5.398 Å (Sangaletti et al., Journal of the European Ceramic Society 21, 719, 2001; COD 1526441). The relaxed volume is 10.8% smaller. In the measured cell, the relaxed fractional coordinates put every atom within 0.12 Å of its measured place."], "notes_on_the_results": {"notes": ["Relaxed SmFeO₃: space group Pnma, 20 atoms in the primitive cell, 10.38 Å³ per atom, 8.14 g/cm³", "Neighbours: Sm has 8 O at 2.31 to 2.57 Å [1 more O at 2.95 Å]. Fe has 6 O (2 at 1.90 and 4 at 1.92 Å) [FeO₆ octahedron]. O1 has 2 Fe at 1.90 Å (156° apart) and 2 Sm at 2.31 and 2.37 Å. O2 has 2 Fe at 1.92 Å (154° apart) and 3 Sm (1 at 2.34, 1 at 2.47 and 1 at 2.57 Å). The shortest Sm–Fe distance is 3.02 Å, Sm–Sm 3.65 Å and Fe–Fe 3.71 Å.", "Formation energy: −2.678 eV per atom, from rhombohedral Sm (space group R-3m), hcp Fe (space group P6_3/mmc; LDA puts this form 160 meV per atom lower than bcc Fe) and O₂ molecules.", "Magnetism: ferromagnetic, with a net moment of 2.42 μB per formula unit (μ₀M = 0.544 T). The pairs that O bridges at over 140° are Fe–O–Fe at 3.71 Å (156°) and 3.74 Å (154°). The moments within atomic spheres, whose radii are about 0.4 of each atom's shortest bond and so grow with it, are Fe 1.97, O1 0.07, O2 0.07 μB. Sm's 4f moment is left out, since its 4f electrons are held in the core.", "This is the lowest state found from 23 collinear starts. On the structure relaxed from parallel spins, rougher runs with fewer k-points give the states these energies in meV per Fe, by the share of Fe–Fe pairs that are opposed: parallel, 0; none at 3.70 Å, 1/4 at 3.75 Å and half at 5.21 Å, +13.9; half at 3.70 Å, none at 3.75 Å and none at 5.21 Å, +19.3; none at 3.70 Å, half at 3.75 Å and all at 5.21 Å, +28; all at 3.70 Å, all at 3.75 Å and none at 5.21 Å (0.7 to 1.1 μB on Fe), +131. With each relaxed and with the full k-points, the best other state lies 10.1 meV per Fe higher. The best other state turns over less often than the simplest orders do, as with two layers up and two down, or unevenly, as with one spin in four. The lowest of those simplest orders lies at +47 meV per Fe in the rougher runs. The list leaves out further states, from +29 up.", "Band gap (LDA): none, so it is a metal. The density of states at the Fermi level, averaged over about 0.1 eV, is 0.79 per eV per atom. Its spin polarisation is 69%, in favour of the minority spin."]}, "run_times": {"this_calculation": ["Our DFT code, LDA single point, 15 runs (20 atoms): from 9 s (96 k-points, light settings) to 3.5 min (96 k-points, spin-polarised, light settings) on 4 vCPUs (AMD EPYC), summing to 11 min.", "Our DFT code, LDA single point, 22 runs (spin-polarised): from 10 s (40 atoms, 36 k-points, light settings) to 5.6 min (40 atoms, 240 k-points) on 16 vCPUs, summing to 21 min.", "Our DFT code, LDA relaxation, 10 runs (spin-polarised): from 29 s (20 atoms, 200 k-points, 3 steps) to 17 min (40 atoms, 96 k-points, 12 steps) on 16 vCPUs, summing to 52 min.", "Our DFT code, LDA single point with band energies (20 atoms, 420 k-points, bands at 205 k-points, spin-polarised): 67 s on 16 vCPUs (Intel Xeon).", "Together these used 21 vCPU-hours."]}}